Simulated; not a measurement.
{"formula": "TlHgO", "space_group": "C2/m", "property": "orbital make-up of the electronic states", "method": {"name": "r²SCAN+rVV10, with Löwdin's projections of the states", "program": "our DFT code", "known_error": "In our tests on 61 crystals, our DFT code and VASP agreed within 0.05 eV on a centre and 1 point on a share nine times in ten, but another choice of orbitals often changes a share by 10 to 60% of itself, and typically moves a centre by 0.1 eV, or by 0.3 for an early metal's d and 0.7 for a metal's p."}, "notes": ["Our DFT code projects the states on free atoms' orbitals, made orthogonal by Löwdin's method, and our own script averages over energy, so counts and shares are approximate.", "A shell's centre is the mean energy of the middle 80% of its filled states, over all its element's atoms, and its marks are the means around their 10% and 90% points. Its count includes its share of the bonds, so a formally empty shell has one too.", "What a shell has below the lowest energy that is counted, as in the 2s bands of N, O and F, is left out, so its count can be short.", "Energies are from the valence-band top, and states are counted down to −12 eV, or −17 for Tl 6s and Hg 5d. A shell may have gaps between its marks, so its centre is a mean and needn't be a level. Weight in a distant band can pull a mark far out, and the centre too.", "The shares of the highest filled and the lowest empty state are means over any states that are degenerate with them. Those within 0.3 eV can differ, since a flatter band nearby can outweigh that state.", "The rest of the states lies in shells that aren't named, such as most elements' outer s, or in no orbital, as between the atoms. Most metals' empty p shells aren't projected on, so their neighbours' counts and shares take in part of that weight.", "These states are calculated without spin–orbit coupling, which would split Hg 5d and Tl 6p."], "caution": "The crystal's structure or ground state is in some doubt; see the notes after the results.", "values": {"filled_shells": {"Tl 6s": {"electrons_per_atom": 1.6, "centre_eV": -4.07, "lower_mark_eV": -7.0, "upper_mark_eV": -0.7}, "Tl 6p": {"electrons_per_atom": 1.1, "centre_eV": -3.24, "lower_mark_eV": -6.9, "upper_mark_eV": -0.8}, "Hg 5d": {"electrons_per_atom": 9.8, "centre_eV": -6.92, "lower_mark_eV": -8.0, "upper_mark_eV": -5.8}, "O 2p": {"electrons_per_atom": 5.0, "centre_eV": -2.97, "lower_mark_eV": -6.8, "upper_mark_eV": -1.1}}, "shares_within_0.3_eV_of_the_valence_band_top_percent": {"O 2p": 40, "Tl 6s": 34, "Tl 6p": 11, "Hg 5d": 2, "the rest": 13}, "shares_within_0.3_eV_of_the_conduction_band_bottom_percent": {"Tl 6p": 54, "O 2p": 4, "Tl 6s": 2, "Hg 5d": 2, "the rest": 38}, "shares_of_the_highest_filled_state_percent": {"O 2p": 39, "Tl 6s": 37, "Tl 6p": 10, "Hg 5d": 1, "the rest": 12}, "shares_of_the_lowest_empty_state_percent": {"Tl 6p": 58, "Hg 5d": 2, "O 2p": 2, "the rest": 38}}, "structure": {"cell": {"a": 14.622, "b": 3.594, "c": 5.257, "beta": 91.54}, "sites": [["Tl", "4i", 0.1858, 0, 0.2461], ["Hg", "4i", 0.4355, 0, 0.3304], ["O", "4i", 0.3348, 0, 0.0532]], "relaxed_in": "r²SCAN+rVV10", "starting_structure": "a calculated one from the Open Quantum Materials Database"}, "ground_state": {"method": "r²SCAN+rVV10", "program": "our DFT code", "energy_above_hull_meV_per_atom": 33, "magnetic_order": "none"}, "notes_on_the_results": {"notes": ["The remaining notes are on the crystal's structure and ground state.", "At its size, the gap in r²SCAN+rVV10 is typically 20 to 40% too narrow, by our tests, and can be under half the real one."]}, "run_times": {"this_property": ["Our DFT code, r²SCAN+rVV10 single point with density of states (6 atoms, 486 k-points, 2,816-point k-mesh for the density of states): 25 s on 16 vCPUs (AMD EPYC)."]}}